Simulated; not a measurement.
{"formula": "La6Zn2Ga", "space_group": "Fmmm", "property": "magnetic moments under pressure", "method": {"name": "r²SCAN, from cells of slightly less and more volume with the shape and atoms relaxed, at 0 K", "program": "dft", "known_error": "In our tests of r²SCAN on three strongly magnetic metals, the net moment's fall with pressure was within 12% of the measured one in two of them, but three times too small in YFe₂, and in 29 crystals whose d ln m/d ln V was 1 or more, another meta-GGA found no magnetic order in half, and typically differed by a factor of two in the rest."}, "notes": ["The remaining notes are on the crystal's structure and ground state.", "r²SCAN can give a metal moments that are too large, or that the real one lacks, and can choose the wrong order."], "values": {"log_moment_slope_with_log_volume": 0.48, "hydrostatic_bulk_modulus_GPa": 36.6}, "structure": {"cell": {"a": 5.452, "b": 12.256, "c": 16.422}, "sites": [["La", "8h", 0, 0.3577, 0], ["La", "16m", 0, 0.1406, 0.1671], ["Zn", "8i", 0, 0, 0.3326], ["Ga", "4a", 0, 0, 0]], "relaxed_in": "r²SCAN", "starting_structure": "a calculated one from the Alexandria database"}, "ground_state": {"method": "r²SCAN", "program": "dft", "energy_above_hull_meV_per_atom": 20, "magnetic_order": "ferromagnetic"}, "notes_on_the_results": {"notes": ["With 2% less and more volume (steps of 0.02 in ln V), and the shape and atoms relaxed, in the same magnetic order, the pressure changes by +0.75 and −0.71 GPa, which is a bulk modulus of 36.6 GPa. Each 1% of volume changes a by 0.24%, b by 0.51% and c by 0.25%.", "The integral of the spin density's size, which is 0.44 μB per atom, changes by −1.03% when squeezed and by +0.90% when stretched, so d ln m/d ln V is 0.48. The net moment changes by −0.018 and +0.019 μB per formula unit."]}, "run_times": {"this_property": ["r²SCAN relaxation in a fixed cell, 6 runs (9 atoms, 324 k-points, spin-polarised): from 25 s (1 step) to 60 s (4 steps) on 16 vCPUs (AMD EPYC), summing to 4.3 min."]}}